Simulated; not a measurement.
{"material": "amorphous Sb₄₁Te₃₁Se₂₈", "nominal_atomic_percent": {"Sb": 41.0, "Se": 28.0, "Te": 31.0}, "how_its_cells_were_made": "A learned potential (a NEP) cooled 6 melts of about 100 atoms (starting temperature 1200 K) at 0.7 to 6.3 K/ps, under 0.3 GPa, and another, PET-MAD, annealed them. VASP, in r²SCAN+rVV10 without spin, then relaxed each glass's atoms and volume at 0 K. The melts were cooled under a load, which was chosen to bring six trial glasses near their measured densities. So fast a quench leaves more disorder than a real glass has, and the composition may really crystallise or unmix.", "cell": "Number 4 of 6. One cell's values scatter about the glass's.", "atoms_in_the_cell": {"Sb": 42, "Se": 29, "Te": 32}, "structure": {"method": "A learned potential's quench, last relaxed in r²SCAN+rVV10 by our DFT code.", "cubic_cell_side_angstrom": 15.045, "positions_angstrom": {"Sb": [[12.33, 14.37, 5.78], [8.72, 5.34, 9.9], [0.46, 1.58, 5.85], [3.0, 3.96, 1.58], [3.22, 0.79, 14.21], [7.71, 10.55, 2.31], [3.61, 14.71, 6.72], [6.05, 11.69, 9.64], [2.2, 11.96, 13.94], [13.46, 0.53, 13.15], [14.46, 7.67, 10.1], [10.93, 11.64, 14.69], [7.26, 3.89, 2.76], [8.93, 12.07, 6.13], [7.08, 1.69, 8.8], [4.82, 10.88, 5.5], [1.62, 4.44, 12.73], [12.01, 0.62, 1.18], [10.29, 8.56, 4.55], [2.89, 7.28, 6.5], [7.42, 2.07, 13.11], [12.13, 10.13, 8.03], [2.3, 1.23, 10.28], [6.62, 8.12, 12.67], [14.29, 5.0, 0.97], [15.03, 7.77, 3.85], [2.15, 11.26, 2.62], [14.75, 0.93, 2.23], [9.15, 7.45, 0.63], [9.94, 5.46, 12.59], [4.42, 3.95, 5.46], [10.09, 13.74, 9.41], [12.52, 6.05, 7.09], [14.2, 11.45, 11.57], [6.88, 14.09, 0.53], [8.53, 5.36, 6.19], [6.46, 14.19, 4.05], [3.17, 8.26, 11.86], [13.44, 0.75, 10.23], [1.58, 8.04, 14.41], [2.07, 11.27, 8.41], [11.6, 3.87, 3.38]], "Se": [[8.95, 5.78, 3.58], [1.46, 6.59, 2.09], [1.85, 5.18, 5.1], [3.81, 2.41, 12.2], [5.23, 14.12, 13.55], [14.89, 10.71, 14.0], [10.22, 9.63, 1.82], [6.45, 13.37, 6.54], [14.46, 8.65, 7.66], [12.56, 5.77, 9.64], [1.44, 9.99, 10.82], [1.7, 13.38, 1.0], [8.61, 0.93, 0.15], [14.66, 14.28, 4.28], [13.07, 1.47, 7.06], [7.82, 9.47, 4.86], [1.18, 14.93, 7.75], [5.1, 6.09, 6.96], [8.32, 12.05, 14.6], [5.11, 5.29, 3.18], [2.56, 12.19, 5.74], [1.03, 2.77, 15.03], [10.28, 7.56, 7.13], [6.78, 3.68, 10.49], [6.75, 8.1, 1.0], [14.26, 3.2, 3.49], [9.23, 8.29, 13.11], [9.67, 14.6, 6.97], [5.19, 12.13, 3.07]], "Te": [[11.81, 10.88, 5.22], [3.61, 8.66, 4.08], [7.23, 2.71, 5.36], [0.03, 3.09, 10.28], [10.78, 3.76, 6.6], [4.34, 2.23, 8.23], [7.44, 14.54, 10.6], [3.22, 1.08, 4.23], [5.82, 10.83, 12.32], [2.47, 6.03, 10.35], [3.64, 13.25, 9.81], [12.34, 9.36, 11.2], [0.89, 4.16, 7.37], [14.35, 6.2, 13.3], [9.23, 11.04, 9.0], [9.03, 13.09, 3.28], [7.58, 4.81, 14.03], [14.65, 10.11, 2.35], [3.61, 5.83, 14.45], [4.3, 9.52, 8.37], [5.14, 2.18, 0.76], [13.25, 12.74, 8.26], [12.37, 12.86, 1.67], [0.82, 14.4, 12.2], [11.62, 3.81, 0.51], [11.82, 13.34, 12.48], [7.2, 7.67, 9.93], [10.88, 2.06, 9.79], [10.66, 1.16, 3.63], [12.65, 6.85, 2.58], [10.29, 2.41, 12.46], [3.67, 9.97, 0.42]]}}, "density": {"method": "The volume that VASP's r²SCAN+rVV10 gave after the learned potential's quench.", "known_error": "It was about 4% under the measured density in 32 chalcogenide glasses and films.", "g_per_cm3": 5.6}, "thermal_conductivity": {"method": "Calculated by the harmonic theory of Allen and Feldman, in r²SCAN+rVV10 without spin, by our plane-wave PAW DFT code. That relaxed the cell's atoms again at its volume, to 0.003 eV/Å, and found its force constants by perturbation theory, at 300 eV and Γ. They were interpolated to 4×4×4 wavevectors, with the long-ranged forces of the Born charges. A mode's diffusivity sums its couplings to the others by the heat flux, and we gave that sum's delta function a Gaussian's standard deviation of 0.29 meV, which is four spacings of the lower half of the modes. The modes have Bose–Einstein statistics, and the structure is frozen at every temperature. Anharmonicity, the long free paths of sound waves, any electrons' heat and a film's interfaces are left out.", "known_error": "It usually reads low, and it failed its check on changes. For about 35 chalcogenide glasses and films at room temperature, it gave a median of about 0.75 of the measured value, and 0.6 to 1.15 for eight in ten. Most bulk selenides read about 0.7, as did Ge₂Sb₂Te₅, the best-measured film, while one laboratory's films and two Te-rich glasses mostly read high. It followed the changes among bulk Ge–Ga–Se glasses, but among like tellurides it did worse than assuming none. Other temperatures are unchecked, and many such glasses soften or crystallise below 600 K.", "cautions": ["Some of these results are doubtful; see the notes after them."], "at_300_k_w_per_m_k": 0.19, "along_x_y_and_z_at_300_k_w_per_m_k": [0.181, 0.199, 0.189], "by_temperature_w_per_m_k": {"100 K": 0.173, "150 K": 0.183, "200 K": 0.187, "250 K": 0.189, "300 K": 0.19, "400 K": 0.191, "500 K": 0.191, "600 K": 0.192}, "notes_on_the_results": {"cautions": ["In this cell, some interpolated modes away from Γ are imaginary, and are left out."]}}, "dielectric_response": {"method": "Perturbation theory in r²SCAN+rVV10 by our DFT code, on one shifted k-point, with the ions' part from the harmonic modes at Γ. One soft mode can dominate that part in a cell.", "known_error": "These weren't checked against measurements, and defect levels in a quenched cell's gap can inflate them. In 99 chalcogenide cells the electronic constant was a median 6% above that of a method in VASP, and the static one 9%. In this cell, the program warned that the k-points may be too few for this response.", "electronic_dielectric_constant": 17.3, "static_dielectric_constant": 49.2, "mean_born_charges_e": {"Sb": 3.74, "Se": -2.91, "Te": -2.27}}, "notes_on_the_results": {"remarks": ["3 of the 6 melts showed Bragg peaks at first, and ended amorphous only when cooled again, faster."]}, "run_times": ["r²SCAN+rVV10 relaxation, perturbation theory with a field and Allen–Feldman sums in our DFT code (103 atoms): 2,299 s on 16 vCPUs (AMD EPYC)."]}